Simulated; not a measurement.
{"formula": "Mg2Cr2O7", "space_group": "C2/m", "property": "Bader charges", "method": {"name": "r²SCAN+U (U = 1 eV on Cr), with Bader's analysis of the density", "program": "our DFT code", "known_error": "In our tests on over 100 crystals, our DFT code's and VASP's mean charges of an element differed by 0.01 e in the median, and by about 0.3 e at most, in perchlorates, where our DFT code's match a calculation with all the electrons."}, "notes": ["Sites are numbered by element in the order of the structure's list, and are given only where an element's atoms differ by 0.05 e or more.", "A Bader charge is not an oxidation state: in a salt it's usually smaller, and in an alloy it also counts how the atoms share the space.", "Our own script averages the atoms' charges, and gives any maximum of the density on a bond between two like atoms of a non-metal or metalloid to those atoms.", "The remaining notes are on the crystal's structure and ground state.", "r²SCAN+U can choose the wrong magnetic order, or give one to a crystal that really has none."], "caution": "The crystal's structure or ground state is in some doubt; see the notes after the results.", "values": {"mean_charges_e": {"Mg": 1.77, "Cr": 2.16, "O": -1.12}, "charges_of_unlike_sites_e": {"O1": -0.89, "O2": -1.22, "O3": -1.14}, "mean_basin_volumes_Å3": {"Mg": 4.8, "Cr": 7.0, "O": 15.0}}, "structure": {"cell": {"a": 6.109, "b": 8.725, "c": 4.924, "beta": 100.74}, "sites": [["Mg", "4g", 0, 0.3161, 0], ["Cr", "4i", 0.2511, 0, 0.3893], ["O", "2c", 0, 0, 0.5], ["O", "4i", 0.4227, 0, 0.7191], ["O", "8j", 0.2258, 0.1638, 0.2032]], "relaxed_in": "r²SCAN+U (U = 1 eV on Cr)", "starting_structure": "a calculated one from the Alexandria database"}, "ground_state": {"method": "r²SCAN+U", "program": "our DFT code", "energy_above_hull_meV_per_atom": 80, "magnetic_order": "ferromagnetic", "kind_of_order_is_decided_in_this_method": false}, "notes_on_the_results": {"notes": ["The remaining notes are on the crystal's structure and ground state.", "The crystal's relaxation moved far from the starting structure.", "The crystal's relaxation began in space group C2/c with 22 atoms in the primitive cell, and ended within 0.03 Å of the higher symmetry of space group C2/m.", "Another structure of this formula, one built by analogy with a form of Mg₂V₂O₇, in space group P-1, lies 33 meV per atom below the crystal.", "The magnetic order is undecided, since the lowest states are too close to rank with confidence.", "In our tests on oxides of tetravalent or pentavalent Cr, so narrow a gap in r²SCAN with a U was typically a quarter of HSE06's. So it may be several times too narrow, though the only one that we could set against measurement was too wide."]}, "run_times": {"this_property": ["Our DFT code, r²SCAN+U single point with Bader charges (22 atoms, 147 k-points, spin-polarised): 38 s on 16 vCPUs (AMD EPYC)."]}}